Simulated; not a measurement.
{"reaction": "NbMe5 + H2O → NbMe4(OH) + CH4", "what": "Exchange of Me in pentamethylniobium with H2O, in the gas", "ligands": {"Me": "methyl", "OH": "hydroxo"}, "about": "Each species is calculated as one uncharged molecule in vacuum, in its lowest form found, whatever its form in a real solid, liquid or vapour. Molecules are chosen to fill series, and some have never been made.", "series": ["Exchange of X in NbX5 with H2O, in the gas"], "method": {"program": "The DFT code, in Gaussian basis sets, with all electrons and scalar relativity (X2C).", "structures": "Shapes, conformers and spins were searched with the learned potential OrbMol-v2. The lowest few of each spin were then relaxed in PBE0-D3(BJ), which also gave the harmonic vibrations. That used x2c-TZVPPall on C and H, and the energies' basis on other atoms.", "energies": "Single points on those structures, each with a search for lower electronic states, in x2c-TZVPPall (quadruple zeta from K on) with added diffuse functions, and with no counterpoise correction. Open shells are unrestricted, and so is a singlet where that lowers it. Each species has the spin that is lowest in ωB97M-V, which is the main method. ωB97M(2) is a double hybrid.", "CCSD(T)": "On restricted Hartree–Fock orbitals, in x2c-TZVPPall, plus MP2's change on going to x2c-QZVPPall with added diffuse functions. Hf to Hg instead have cc-pwCVTZ-PP and cc-pwCVQZ-PP, with core potentials. The valence is correlated, with any shells just under it, and the rest is frozen. It isn't extrapolated to a complete basis.", "thermal_terms": "An ideal gas at 1 bar, of rigid rotors with PBE0-D3(BJ)'s unscaled harmonic vibrations. The entropy of modes under about 100 cm⁻¹ is damped by Grimme's formula. Only one conformer counts, so entropies and free energies of floppy molecules are rough. All the methods share these terms, and the spin–orbit shift.", "charges_and_bond_orders": "Intrinsic charges and spin populations come from the DFT code's own form of intrinsic atomic orbitals, and bond orders are Wiberg–Mayer indices in similar orbitals.", "spin_orbit_coupling": "Its shift is that of self-consistent two-component PBE0, in a triple-zeta basis with spin–orbit core potentials on heavy atoms. A light degenerate radical has its first-order lowering instead, and a free F, Cl or Br atom has its hydride's shift plus that lowering (an atom's from the DFT code's built-in PBE atom)."}, "check_against_measurements": "This reaction counts as unchecked, as the check had too few cases like it. On 30 measured exchange enthalpies (nearly all the mean, per ligand, of replacing all of a centre's halides, methyls or hydrides with HF or water), ωB97M-V is off by a mean of 5 kJ/mol (11%), and passes the marks that were set beforehand.", "check_of_the_search": "Of 139 random reactions that were searched again, with 2.5 times the effort and other random starts, 0 of 263 species and 2 of 32 saddles came out over 4 kJ/mol lower. The largest fall in a barrier was 41 kJ/mol (13%). The reaction enthalpies moved by a mean of 0.1 kJ/mol (0.04%). That leaves out 1 whose repeat hadn't ended.", "products_less_reactants": {"enthalpy_at_298_K_kJ_per_mol": {"ωB97M-V": -161.5, "PBE0-D3(BJ)": -156.3, "r²SCAN-D4": -167.6, "ωB97M(2)": -166.0, "CCSD(T)": -160.4}, "agreement": "The 5 values agree on its sign. They span 11 kJ/mol, or 7% of ωB97M-V's.", "its_parts_kJ_per_mol": {"ωB97M-V electronic energy": -164.9, "spin–orbit shift": 0.1, "PBE0-D3(BJ) zero-point energy": 4.9, "heating to 298 K": -1.6}, "PBE0-D3(BJ)_entropy_at_298_K_J_per_mol_K": -3, "ωB97M-V_Gibbs_energy_at_1_bar_kJ_per_mol": {"298 K": -161, "500 K": -159, "700 K": -158}, "D3(BJ)_dispersion's_part_of_PBE0's_value_kJ_per_mol": 4.4}, "barrier": {"path": "One step, in the reactant's spin, in which one molecule of the co-reactant binds to the centre, and passes a hydrogen to the leaving ligand's donor atom. No other mechanism was searched, and one may be faster. Any complex of the two reactants isn't calculated here. Where a Lewis acid meets a base such as NH3 or H2O, the barrier from their complex can be higher by 100 kJ/mol or more.", "search": "It's the lowest found in 16 tries with the learned potential OrbMol-v2, refined in PBE0-D3(BJ). Only the potential's own saddle, which lies close by, was followed downhill to both sides.", "check_against_measurements": "This kind of step is unchecked, as the check had no such case. A check on 9 measured activation energies (of β-hydride elimination from alkyls of B, Al and Ga, and of the decay of SiH4, Si2H6 and GeH4) missed its marks, as only 5 gave a saddle in PBE0. With ωB97M-V added for such saddles, 9 of the same cases give one, and ωB97M-V is off by a mean of 10 kJ/mol (6.3%), and most on Si2H6, whose saddle lies under its products. Its changes between like molecules are 83% off, and too few are clear for a verdict.", "from_the_separate_reactants_to_the_saddle_without_tunnelling": {"enthalpy_at_298_K_kJ_per_mol": {"ωB97M-V": 14.2, "PBE0-D3(BJ)": 12.7, "r²SCAN-D4": 3.2, "ωB97M(2)": 13.6, "CCSD(T)": 16.8}, "agreement": "The 5 values leave its sign open, as at least one is within 4 kJ/mol of zero. They span 14 kJ/mol, or 96% of ωB97M-V's.", "its_parts_kJ_per_mol": {"ωB97M-V electronic energy": 18.4, "spin–orbit shift": 0.1, "PBE0-D3(BJ) zero-point energy": 3.5, "heating to 298 K": -7.8}, "PBE0-D3(BJ)_entropy_at_298_K_J_per_mol_K": -167, "ωB97M-V_Gibbs_energy_at_1_bar_kJ_per_mol": {"298 K": 64, "500 K": 96, "700 K": 128}, "D3(BJ)_dispersion's_part_of_PBE0's_value_kJ_per_mol": -10.6}, "saddle_in_PBE0-D3(BJ)": {"imaginary_wavenumber_cm⁻¹": 1118, "breaking": [{"bond": "O–H", "length_Å": 1.182, "order": 0.43}, {"bond": "Nb–C", "length_Å": 2.441, "order": 0.43}], "forming": [{"bond": "C–H", "length_Å": 1.422, "order": 0.37}, {"bond": "Nb–O", "length_Å": 2.183, "order": 0.46}], "moving_hydrogen's_intrinsic_charge_e": 0.31, "centre's_intrinsic_charge_e": 1.53, "atoms_Å": "Nb 0.000 0.000 0.000; C 0.390 1.280 1.736; H 1.412 1.174 2.104; H -0.287 0.938 2.526; H 0.201 2.339 1.546; C -1.705 -1.291 -0.143; H -1.390 -2.336 -0.223; H -2.264 -1.008 -1.040; H -2.369 -1.182 0.718; C 0.745 2.041 -1.111; H 0.802 1.926 -2.193; H 0.548 3.099 -0.889; H 1.730 1.841 -0.683; C 1.362 -0.724 -1.503; H 2.402 -0.413 -1.396; H 1.316 -1.817 -1.444; H 1.007 -0.418 -2.492; C 0.957 -1.370 1.384; H 0.461 -1.398 2.357; H 0.919 -2.372 0.946; H 2.005 -1.102 1.540; O -1.614 1.450 -0.236; H -0.586 1.869 -0.643; H -1.857 1.948 0.546"}}, "rates": {"method": "Transition-state theory for this one path, with no tunnelling or recrossing, for a free precursor molecule in 100 Pa of the co-reactant. It's capped where the step or its reverse would outrun the collisions of hard spheres 5 Å across. Where the two bind by over about 90 kJ/mol, most of the precursor can be held as their complex, and reacts more slowly than this. It's the forward rate alone, in the high-pressure limit, so a small molecule at a reactor's pressure can be far slower, and a surface far faster. The rates aren't checked against measurements, and an error of 10 kJ/mol changes one 8-fold at 300 °C. The methods share their entropies, whose error can be tenfold too, and isn't in the spread.", "200 °C": {"log10_of_the_rate_per_s": {"ωB97M-V": -0.2, "PBE0-D3(BJ)": 0.0, "r²SCAN-D4": 1.0, "ωB97M(2)": -0.1, "CCSD(T)": -0.5}, "spread_across_methods_in_powers_of_ten": 1.5, "in_ωB97M-V": {"set_by": "the saddle", "ΔH_kJ_per_mol": 14, "log10_of_the_prefactor_of_exp(−ΔH/RT)_per_s": 1.4}}, "300 °C": {"log10_of_the_rate_per_s": {"ωB97M-V": 0.2, "PBE0-D3(BJ)": 0.4, "r²SCAN-D4": 1.2, "ωB97M(2)": 0.3, "CCSD(T)": 0.0}, "spread_across_methods_in_powers_of_ten": 1.2, "in_ωB97M-V": {"set_by": "the saddle", "ΔH_kJ_per_mol": 14, "log10_of_the_prefactor_of_exp(−ΔH/RT)_per_s": 1.5}}, "400 °C": {"log10_of_the_rate_per_s": {"ωB97M-V": 0.5, "PBE0-D3(BJ)": 0.7, "r²SCAN-D4": 1.4, "ωB97M(2)": 0.6, "CCSD(T)": 0.4}, "spread_across_methods_in_powers_of_ten": 1.1, "in_ωB97M-V": {"set_by": "the saddle", "ΔH_kJ_per_mol": 15, "log10_of_the_prefactor_of_exp(−ΔH/RT)_per_s": 1.7}}}, "species": [{"species": "NbMe5", "name": "pentamethylniobium", "formula": "C5H15Nb", "spin": "singlet", "starts_relaxed": {"by the learned potential": 16, "by DFT, until clearly higher": 1}, "in_PBE0-D3(BJ)": {"bonds_to_the_centre": [{"ligand": "Me", "count": 4, "distances_Å": {"Nb–C": 2.163}, "bond_order": 0.9, "relaxed_force_constant_N_per_m": 179, "ligand's_intrinsic_charge_e": -0.28}, {"ligand": "Me", "count": 1, "distances_Å": {"Nb–C": 2.141}, "bond_order": 0.91, "relaxed_force_constant_N_per_m": 210, "ligand's_intrinsic_charge_e": -0.34}], "angles_degrees": {"C–Nb–C": [81, 113, 114, 133]}, "centre's_charge_e": {"intrinsic": 1.47, "Bader": 2.15}, "dipole_moment_D": 1.15, "highest_filled_level_eV": -7.17, "orbital_gap_eV": 5.36, "zero_point_energy_kJ_per_mol": 459.0, "entropy_at_298_K_J_per_mol_K": 450, "strongest_harmonic_infrared_bands_[cm⁻¹,km/mol]": [[497, 64], [529, 75], [578, 48], [654, 45], [3098, 80]], "atoms_Å": "Nb 0.000 0.000 0.000; C 0.203 1.334 1.691; H 1.205 1.740 1.840; H -0.104 0.811 2.602; H -0.487 2.169 1.525; C -2.019 -0.625 -0.343; H -2.050 -1.587 -0.868; H -2.559 0.109 -0.952; H -2.558 -0.740 0.605; C 0.541 1.809 -1.055; H 0.325 1.642 -2.117; H -0.087 2.634 -0.703; H 1.588 2.100 -0.958; C 1.414 -0.840 -1.405; H 2.459 -0.597 -1.208; H 1.300 -1.930 -1.376; H 1.157 -0.496 -2.412; C 1.075 -1.313 1.342; H 0.482 -1.392 2.261; H 1.141 -2.308 0.891; H 2.080 -0.982 1.607"}}, {"species": "H2O", "name": "water", "formula": "H2O", "smiles": "O", "spin": "singlet"}, {"species": "NbMe4(OH)", "name": "hydroxotetramethylniobium", "formula": "C4H13NbO", "spin": "singlet", "starts_relaxed": {"by the learned potential": 24, "by DFT, until clearly higher": 2}, "in_PBE0-D3(BJ)": {"bonds_to_the_centre": [{"ligand": "Me", "count": 1, "distances_Å": {"Nb–C": 2.136}, "bond_order": 0.92, "relaxed_force_constant_N_per_m": 213, "ligand's_intrinsic_charge_e": -0.31}, {"ligand": "Me", "count": 2, "distances_Å": {"Nb–C": 2.165}, "bond_order": 0.92, "relaxed_force_constant_N_per_m": 179, "ligand's_intrinsic_charge_e": -0.28}, {"ligand": "Me", "count": 1, "distances_Å": {"Nb–C": 2.184}, "bond_order": 0.8, "relaxed_force_constant_N_per_m": 172, "ligand's_intrinsic_charge_e": -0.35}, {"ligand": "OH", "count": 1, "distances_Å": {"Nb–O": 1.889}, "bond_order": 1.07, "relaxed_force_constant_N_per_m": 361, "ligand's_intrinsic_charge_e": -0.32}], "angles_degrees": {"C–Nb–C": [79, 80, 103, 116, 127], "C–Nb–O": [86, 87, 109, 148]}, "centre's_charge_e": {"intrinsic": 1.53, "Bader": 2.29}, "dipole_moment_D": 0.83, "highest_filled_level_eV": -7.26, "orbital_gap_eV": 5.88, "zero_point_energy_kJ_per_mol": 403.1, "entropy_at_298_K_J_per_mol_K": 449, "strongest_harmonic_infrared_bands_[cm⁻¹,km/mol]": [[523, 104], [622, 134], [654, 77], [741, 72], [3917, 121]], "atoms_Å": "Nb 0.000 0.000 0.000; C -2.126 0.071 -0.201; H -2.474 1.093 -0.011; H -2.411 -0.202 -1.224; H -2.631 -0.605 0.494; C 0.859 1.401 1.409; H 1.943 1.476 1.294; H 0.633 1.055 2.421; H 0.435 2.397 1.264; C 0.665 1.565 -1.370; H 1.742 1.648 -1.524; H 0.291 2.535 -1.027; H 0.206 1.346 -2.343; C 1.070 -1.171 -1.478; H 0.867 -0.852 -2.500; H 2.148 -1.095 -1.305; H 0.773 -2.217 -1.353; O 0.454 -1.372 1.216; H 1.248 -1.776 1.567"}}, {"species": "CH4", "name": "methane", "formula": "CH4", "smiles": "C", "spin": "singlet"}], "run_times": ["search over shapes, conformers and spins, with the learned potential OrbMol-v2, 4 runs (3 to 21 atoms): 13 to 98 s each on 4 vCPUs (AMD EPYC).", "PBE0-D3(BJ) relaxations and vibrations, in the DFT code, 2 runs (19 to 21 atoms): 243 to 284 s each on 8 vCPUs (AMD EPYC).", "single points in four functionals, with PBE0's charges and bond orders, in the DFT code, 3 runs (19 to 24 atoms): 147 to 227 s each on 8 vCPUs (AMD EPYC).", "PBE0-D3(BJ) relaxations and vibrations, in the DFT code, 2 runs (3 to 5 atoms): 7 s each on 4 vCPUs (AMD EPYC).", "single points in four functionals, with PBE0's charges and bond orders, in the DFT code, 2 runs (3 to 5 atoms): 13 to 14 s each on 4 vCPUs (AMD EPYC).", "PBE0 single points without and with spin–orbit coupling, in the DFT code, 3 runs (19 to 24 atoms): 11 to 25 s each on 8 vCPUs (AMD EPYC).", "CCSD(T) in a triple-zeta basis, and MP2 in a quadruple-zeta one, in the DFT code, 2 runs (19 to 21 atoms): 322 to 451 s each on 16 vCPUs (AMD EPYC).", "PBE0 single points without and with spin–orbit coupling, in the DFT code, 2 runs (3 to 5 atoms): 3 s each on 4 vCPUs (AMD EPYC).", "CCSD(T) in a triple-zeta basis, and MP2 in a quadruple-zeta one, in the DFT code, 2 runs (3 to 5 atoms): 3 to 5 s each on 4 vCPUs (AMD EPYC).", "search for the saddle point, with the learned potential OrbMol-v2 (24 atoms): 513 s on 4 vCPUs (AMD EPYC).", "PBE0-D3(BJ) saddle search and vibrations, in the DFT code (24 atoms): 228 s on 8 vCPUs (AMD EPYC).", "CCSD(T) in a triple-zeta basis, and MP2 in a quadruple-zeta one, in the DFT code (24 atoms): 450 s on 32 vCPUs (AMD EPYC)."]}